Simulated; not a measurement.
{"formula": "TaRhZn", "space_group": "P6_3/mmc", "property": "electric field gradients and quadrupole couplings", "method": {"name": "r²SCAN", "program": "dft", "known_error": "In our tests on 74 crystals, 83 quadrupole couplings of various elements lay typically 10% from the measured ones, and within 25% four times in five, though small ones can be far off."}, "notes": ["The gradients are for atoms at rest. Vzz is the tensor's principal value of largest size. A coupling is the size of eQVzz/h, for the isotope's tabulated quadrupole moment Q (Stone, IAEA, INDC(NDS)-0833, 2021).", "Spin–orbit coupling is left out, which can move the gradients at and beside Ta. In our tests it moved some heavy elements' by next to nothing, and Bi's in Bi₂Se₃ by over half."], "caution": "Some of these results are doubtful; see the notes after them.", "structure": {"cell": {"a": 4.387, "c": 5.329}, "sites": [["Ta", "2a", 0, 0, 0], ["Rh", "2c", "1/3", "2/3", 0.25], ["Zn", "2d", "1/3", "2/3", 0.75]], "relaxed_in": "r²SCAN", "starting_structure": "a calculated one from the Alexandria database"}, "values": {"sites": {"Ta": {"Vzz_1e21_V_per_m2": 5.65, "asymmetry": 0.0, "isotope": "181Ta", "quadrupole_coupling_size_MHz": 433, "highest_NQR_line_MHz": 92.8}, "Rh": {"Vzz_1e21_V_per_m2": 4.22, "asymmetry": 0.0}, "Zn": {"Vzz_1e21_V_per_m2": 3.21, "asymmetry": 0.0, "Vzz_axis": "along c (towards a neighbouring Rh)", "isotope": "67Zn", "quadrupole_coupling_size_MHz": 9.48, "highest_NQR_line_MHz": 2.84}}}, "ground_state": {"method": "r²SCAN", "program": "dft", "energy_above_hull_meV_per_atom": 89, "magnetic_order": "none"}, "notes_on_the_results": {"notes": ["At Ta and Rh, a coarser mesh of k-points may change the gradient by up to a quarter, or by 0.04 × 10²¹ V/m² where it is small."]}, "run_times": {"this_property": ["r²SCAN single point with electric field gradients (6 atoms, 5,776 k-points): 12 s on 16 vCPUs (Intel Xeon).", "r²SCAN single point with electric field gradients (6 atoms, 2,700 k-points): 26 s on 4 vCPUs (Intel Xeon).", "Together these used 4.9 vCPU-minutes."]}}